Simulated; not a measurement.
{"material": "Pt₂Ge on O-terminated diamond(001)", "family": "contacts to diamond", "design": {"semiconductor": "diamond", "face": "(001)", "contact": "Pt2Ge", "termination": "O"}, "name": "Pt₂Ge on O-terminated diamond(001)", "semiconductor": "diamond", "semiconductor_face": "(001)", "contact": "Pt2Ge", "contact_structure": "Fe₂P type", "contact_space_group": "P-62m", "spin": "none, so any magnetic order is left out", "terminating_element": "O", "segregated_element": null, "method": "Periodic cells of alternating semiconductor and contact, each with two interfaces and its own orientation of the contact, which takes the strain. The learned potential PET-MAD chose each cell's endings and arrangement. Our DFT code then relaxed all but the semiconductor's middle in r²SCAN (PAW, 480 eV). A barrier joins r²SCAN's Fermi level to the bulk's HSE06 band edges through the electrostatic potential in that middle, with spin–orbit coupling in the valence edge. It and the interface energy are means of the cell's two interfaces. The interface energy is against the bulk semiconductor and the strained contact, whose strain energy is the learned potential's, at the chemical potentials given, which are in the middle of any range that is left free, and against the pure element for any added atoms. That with no reservoir has each cell at the potentials that favour it least, of those that the two crystals allow. A relaxation has settled once its forces are under 0.12 eV/Å and the next step promises under 0.03 eV, or once they are under 0.35 eV/Å and two steps have gained under 0.03 eV.", "check_against_measurements": {"summary": "This method failed its comparison with measurements on such contacts. Against published hole barriers of 38 contacts on bare or terminated diamond, it was 0.62 eV off (root mean square), and 0.31 eV too high on average. The difference between two contacts or terminations was 0.66 eV off, which ties with the 0.67 eV of predicting none. Compounds and interface energies are unchecked. That comparison came before terminated faces were made to keep their order, and a rerun of most of those cases was no better. The calculated gap is 5.30 eV, against a measured 5.47 (as quoted by Baumann and Nemanich, Journal of Applied Physics 83, 2072, 1998). So these values are this method's, and aren't known to be a real contact's.", "properties": {}}, "notes": ["the interface energy includes the added atoms' binding, against their own gas or crystal, so it can be negative", "every interface is clean and at 0 K; the search lets the outer 3 to 4 Å of each crystal mix, which for a reactive metal can take up most or all of the contact, as that may be only 11 Å thick", "the search is short and can miss the lowest arrangement, and the barriers have no image lowering or band bending", "the k-mesh is shifted to leave out the zone's centre, so states at a band's very edge aren't sampled; a negative barrier means that the Fermi level lies in the band, and its size is rough", "VASP supplied the band edges' small steps from the k-mesh to the true extrema, and the spin–orbit shift", "each face has one terminating atom for each of its outer atoms, and the search favoured arrangements that keep that layer on it under the contact"], "electron_barrier_eV": 2.7, "hole_barrier_eV": 2.6, "hse06_band_gap_eV": 5.3, "interface_energy_J_per_m2": -0.55, "interface_energy_with_no_reservoir_J_per_m2": -0.35, "values_are": "means over the cells", "cells_without_a_result": 0, "barrier_standard_error_eV": 0.37, "barrier_standard_error_is": "from the 0.52 eV by which such a contact's cells usually scatter", "chemical_potentials_against_the_elements_eV": {"C": 0.0, "Pt": -0.27, "Ge": -0.54}, "cells": [{"contact_face": "(10-10)", "contact_strains_percent": [6.1, -0.2], "area_angstrom2": 50.7, "formula": "C152Ge18O16Pt31", "electron_barrier_eV": 2.94, "hole_barrier_eV": 2.36, "interface_energy_J_per_m2": -0.61, "k_mesh": [4, 4, 1], "largest_force_eV_per_angstrom": 0.206, "relaxation_settled": true, "thickest_mixed_layer_angstrom": 0.0, "contact_atoms": 49, "contact_atoms_over_3.6_angstrom_from_the_semiconductors": 46, "structure_from_the_learned_potential": {"lattice_angstrom": [[5.035, 5.035, 0.0], [-5.035, 5.035, 0.0], [0.167, 3.59, 36.453]], "species": ["Ge", "Pt", "Pt", "Pt", "Ge", "Pt", "Pt", "Pt", "Ge", "Ge", "O", "O", "O", "O", "O", "O", "O", "O", "C", "C", "C", "C", "C", "C", "C", "C", "C", "C", "C", "C", "C", "C", "C", "C", "C", "C", "C", "C", "C", "C", "C", "C", "C", "C", "C", "C", "C", "C", "C", "C", "C", "C", "C", "C", "C", "C", "C", "C", "C", "C", "C", "C", "C", "C", "C", "C", "C", "C", "C", "C", "C", "C", "C", "C", "C", "C", "C", "C", "C", "C", "C", "C", "C", "C", "C", "C", "C", "C", "C", "C", "C", "C", "C", "C", "C", "C", "C", "C", "C", "C", "C", "C", "C", "C", "C", "C", "C", "C", "C", "C", "C", "C", "C", "C", "C", "C", "C", "C", "C", "C", "C", "C", "C", "C", "C", "C", "C", "C", "C", "C", "C", "C", "C", "C", "C", "C", "C", "C", "C", "C", "C", "C", "C", "C", "C", "C", "C", "C", "C", "C", "C", "C", "C", "C", "C", "C", "C", "C", "C", "C", "C", "C", "C", "C", "C", "C", "C", "C", "C", "C", "O", "O", "O", "O", "O", "O", "O", "O", "Ge", "Ge", "Pt", "Pt", "Pt", "Ge", "Ge", "Pt", "Pt", "Pt", "Pt", "Ge", "Ge", "Pt", "Pt", "Pt", "Pt", "Ge", "Ge", "Pt", "Pt", "Pt", "Pt", "Ge", "Ge", "Pt", "Pt", "Pt", "Pt", "Ge", "Ge", "Pt", "Pt", "Pt", "Pt", "Ge", "Ge", "Pt", "Pt"], "cartesian_positions_angstrom": [[0.068, 6.122, -11.429], [0.517, 1.406, -11.608], [0.484, 8.591, -11.467], [2.602, 6.518, -11.428], [3.207, 4.203, -11.823], [-1.818, 4.313, -11.434], [-2.018, 7.066, -10.707], [1.035, 4.067, -10.662], [-0.837, 2.623, -9.951], [-3.632, 5.062, -9.709], [-4.958, 5.035, -8.415], [-2.433, 4.987, -8.329], [2.604, 5.041, -8.309], [0.046, 5.095, -8.29], [-0.909, 2.499, -8.076], [1.405, 2.533, -7.918], [1.253, 7.522, -7.877], [-1.241, 7.553, -7.872], [0.126, 2.519, -7.156], [-4.578, 5.032, -7.102], [2.56, 5.029, -7.11], [-0.0, 5.052, -7.086], [-2.488, 7.55, -7.07], [-2.92, 5.023, -7.06], [-0.09, 7.556, -7.051], [2.258, 7.541, -6.999], [0.08, 1.267, -6.258], [0.023, 3.776, -6.265], [2.525, 6.288, -6.256], [-2.563, 3.759, -6.238], [0.033, 8.818, -6.222], [2.544, 3.78, -6.228], [-0.02, 6.298, -6.219], [-2.543, 6.287, -6.214], [-1.232, 1.258, -5.38], [-1.263, 3.768, -5.379], [3.794, 3.799, -5.341], [1.269, 3.785, -5.337], [-1.274, 6.276, -5.335], [1.248, 6.293, -5.324], [1.266, 1.287, -5.306], [1.246, 8.784, -5.289], [-1.255, 2.516, -4.474], [3.783, 5.041, -4.461], [-1.264, 5.023, -4.463], [1.262, 5.034, -4.449], [-1.258, 7.555, -4.454], [1.259, 2.524, -4.437], [-3.776, 5.043, -4.434], [1.257, 7.547, -4.426], [0.0, 0.0, -3.561], [0.0, 2.518, -3.561], [-2.518, 2.518, -3.561], [-2.518, 5.036, -3.561], [2.518, 2.518, -3.561], [2.518, 5.036, -3.561], [0.0, 5.036, -3.561], [0.0, 7.553, -3.561], [0.0, 1.259, -2.67], [0.0, 3.777, -2.67], [-2.518, 3.777, -2.67], [-2.518, 6.294, -2.67], [2.518, 3.777, -2.67], [2.518, 6.294, -2.67], [0.0, 6.294, -2.67], [0.0, 8.812, -2.67], [-3.777, 3.777, -1.78], [1.259, 1.259, -1.78], [-1.259, 1.259, -1.78], [-1.259, 3.777, -1.78], [-1.259, 6.294, -1.78], [3.777, 3.777, -1.78], [1.259, 3.777, -1.78], [1.259, 6.294, -1.78], [-3.777, 5.036, -0.89], [1.259, 2.518, -0.89], [-1.259, 2.518, -0.89], [-1.259, 5.036, -0.89], [-1.259, 7.553, -0.89], [3.777, 5.036, -0.89], [1.259, 5.036, -0.89], [1.259, 7.553, -0.89], [-2.518, 2.518, 0.0], [-2.518, 5.036, 0.0], [0.0, 0.0, 0.0], [0.0, 2.518, 0.0], [0.0, 5.036, 0.0], [0.0, 7.553, 0.0], [2.518, 2.518, 0.0], [2.518, 5.036, 0.0], [-2.518, 3.777, 0.89], [-2.518, 6.294, 0.89], [0.0, 1.259, 0.89], [0.0, 3.777, 0.89], [0.0, 6.294, 0.89], [0.0, 8.812, 0.89], [2.518, 3.777, 0.89], [2.518, 6.294, 0.89], [-1.259, 1.259, 1.78], [-1.259, 3.777, 1.78], [-3.777, 3.777, 1.78], [1.259, 1.259, 1.78], [1.259, 3.777, 1.78], [1.259, 6.294, 1.78], [-1.259, 6.294, 1.78], [3.777, 3.777, 1.78], [-1.259, 2.518, 2.67], [-1.259, 5.036, 2.67], [-3.777, 5.036, 2.67], [1.259, 2.518, 2.67], [1.259, 5.036, 2.67], [1.259, 7.553, 2.67], [-1.259, 7.553, 2.67], [3.777, 5.036, 2.67], [0.0, 0.0, 3.561], [0.0, 2.518, 3.561], [-2.518, 2.518, 3.561], [-2.518, 5.036, 3.561], [2.518, 2.518, 3.561], [2.518, 5.036, 3.561], [0.0, 5.036, 3.561], [0.0, 7.553, 3.561], [-2.52, 6.295, 4.45], [-0.002, 8.811, 4.448], [-2.517, 3.777, 4.448], [2.524, 6.294, 4.447], [0.003, 3.779, 4.449], [2.515, 3.776, 4.448], [0.002, 1.256, 4.45], [-0.004, 6.295, 4.443], [1.257, 8.811, 5.328], [-1.251, 1.258, 5.338], [1.258, 6.296, 5.328], [1.259, 1.259, 5.34], [-1.264, 6.294, 5.335], [-1.25, 3.773, 5.334], [3.768, 3.771, 5.337], [1.26, 3.775, 5.338], [-3.775, 5.031, 6.212], [1.256, 7.554, 6.208], [3.774, 5.038, 6.219], [-1.254, 5.036, 6.217], [-1.243, 2.517, 6.224], [-1.276, 7.55, 6.228], [1.257, 5.038, 6.221], [1.256, 2.52, 6.235], [-2.505, 2.512, 7.085], [-0.013, 7.552, 7.09], [-2.515, 5.024, 7.095], [0.001, 10.062, 7.094], [2.517, 5.039, 7.112], [-0.002, 5.038, 7.114], [2.492, 2.525, 7.142], [0.022, 2.524, 7.142], [-2.506, 3.763, 7.976], [-0.004, 8.804, 7.98], [-0.011, 6.312, 7.98], [2.527, 6.312, 7.982], [0.004, 1.258, 8.031], [-2.526, 6.292, 8.021], [0.006, 3.802, 8.038], [2.514, 3.807, 8.034], [-3.774, 6.014, 8.764], [1.263, 8.736, 8.81], [1.256, 6.343, 8.835], [3.781, 3.79, 8.864], [-1.264, 6.306, 8.866], [-1.261, 3.767, 8.864], [3.778, 6.295, 8.876], [1.26, 3.942, 8.97], [-3.778, 4.983, 9.621], [1.254, 7.582, 9.637], [1.253, 5.227, 9.673], [-1.242, 2.51, 9.692], [-1.268, 5.039, 9.69], [-1.271, 7.545, 9.694], [3.786, 5.035, 9.7], [1.254, 2.998, 9.965], [1.336, 3.198, 11.776], [-0.965, 5.819, 12.33], [0.767, 7.614, 12.422], [-1.892, 7.856, 13.341], [1.127, 5.015, 13.308], [2.87, 6.989, 13.404], [-0.012, 9.574, 13.546], [0.275, 1.925, 13.521], [-2.474, 4.54, 13.696], [0.609, 7.289, 15.18], [3.115, 4.998, 15.214], [-1.192, 5.595, 15.468], [1.346, 3.184, 15.379], [-4.238, 5.042, 15.918], [-1.592, 2.738, 15.753], [-1.69, 7.656, 16.794], [0.809, 5.093, 16.93], [1.419, 8.054, 17.341], [3.808, 5.762, 17.396], [-1.945, 4.892, 17.706], [0.629, 2.359, 17.634], [-4.454, 4.869, 19.022], [-1.881, 2.416, 19.257], [-2.363, 6.963, 19.119], [0.017, 4.298, 19.259], [0.239, 6.908, 19.16], [2.617, 4.521, 19.141], [-2.027, 4.988, 20.766], [0.69, 2.277, 20.738], [1.209, 8.291, 20.937], [3.999, 5.511, 20.909], [-1.543, 7.787, 21.346], [0.727, 5.032, 21.564], [-4.115, 5.233, 22.722], [-1.751, 2.556, 22.198], [-1.204, 5.808, 22.955], [1.524, 3.095, 22.933], [0.637, 7.44, 23.126], [3.141, 4.967, 23.091]]}, "structure_relaxed_in_r2scan": {"lattice_angstrom": [[5.035, 5.035, 0.0], [-5.035, 5.035, 0.0], [0.073, 3.707, 36.857]], "species": ["Ge", "Pt", "Pt", "Pt", "Ge", "Pt", "Pt", "Pt", "Ge", "Ge", "O", "O", "O", "O", "O", "O", "O", "O", "C", "C", "C", "C", "C", "C", "C", "C", "C", "C", "C", "C", "C", "C", "C", "C", "C", "C", "C", "C", "C", "C", "C", "C", "C", "C", "C", "C", "C", "C", "C", "C", "C", "C", "C", "C", "C", "C", "C", "C", "C", "C", "C", "C", "C", "C", "C", "C", "C", "C", "C", "C", "C", "C", "C", "C", "C", "C", "C", "C", "C", "C", "C", "C", "C", "C", "C", "C", "C", "C", "C", "C", "C", "C", "C", "C", "C", "C", "C", "C", "C", "C", "C", "C", "C", "C", "C", "C", "C", "C", "C", "C", "C", "C", "C", "C", "C", "C", "C", "C", "C", "C", "C", "C", "C", "C", "C", "C", "C", "C", "C", "C", "C", "C", "C", "C", "C", "C", "C", "C", "C", "C", "C", "C", "C", "C", "C", "C", "C", "C", "C", "C", "C", "C", "C", "C", "C", "C", "C", "C", "C", "C", "C", "C", "C", "C", "C", "C", "C", "C", "C", "C", "O", "O", "O", "O", "O", "O", "O", "O", "Ge", "Ge", "Pt", "Pt", "Pt", "Ge", "Ge", "Pt", "Pt", "Pt", "Pt", "Ge", "Ge", "Pt", "Pt", "Pt", "Pt", "Ge", "Ge", "Pt", "Pt", "Pt", "Pt", "Ge", "Ge", "Pt", "Pt", "Pt", "Pt", "Ge", "Ge", "Pt", "Pt", "Pt", "Pt", "Ge", "Ge", "Pt", "Pt"], "cartesian_positions_angstrom": [[0.115, 6.039, -11.456], [0.572, 1.311, -11.696], [0.507, 8.502, -11.494], [2.679, 6.38, -11.555], [3.227, 4.051, -11.949], [-1.827, 4.18, -11.387], [-1.985, 6.966, -10.758], [1.06, 3.958, -10.761], [-0.781, 2.478, -10.021], [-3.608, 5.015, -9.757], [-4.943, 5.014, -8.419], [-2.44, 4.997, -8.329], [2.659, 5.032, -8.301], [0.041, 5.091, -8.292], [-0.858, 2.494, -8.13], [1.427, 2.535, -7.903], [1.185, 7.526, -7.865], [-1.244, 7.549, -7.864], [0.142, 2.515, -7.187], [-4.584, 5.034, -7.119], [2.56, 5.032, -7.11], [0.008, 5.049, -7.098], [-2.472, 7.548, -7.068], [-2.914, 5.025, -7.073], [-0.063, 7.556, -7.062], [2.26, 7.551, -7.025], [0.074, 1.265, -6.276], [0.025, 3.768, -6.276], [2.507, 6.303, -6.262], [-2.575, 3.763, -6.242], [0.033, 8.822, -6.228], [2.54, 3.778, -6.223], [-0.021, 6.295, -6.216], [-2.542, 6.284, -6.214], [-1.238, 1.265, -5.393], [-1.267, 3.766, -5.388], [3.792, 3.8, -5.346], [1.265, 3.782, -5.338], [-1.275, 6.273, -5.338], [1.246, 6.285, -5.325], [1.262, 1.29, -5.309], [1.245, 8.79, -5.292], [-1.253, 2.517, -4.478], [3.783, 5.047, -4.466], [-1.261, 5.022, -4.462], [1.257, 5.033, -4.448], [-1.257, 7.553, -4.453], [1.259, 2.528, -4.437], [-3.78, 5.04, -4.435], [1.258, 7.545, -4.43], [0.0, 0.0, -3.561], [0.0, 2.518, -3.561], [-2.518, 2.518, -3.561], [-2.518, 5.036, -3.561], [2.518, 2.518, -3.561], [2.518, 5.036, -3.561], [0.0, 5.036, -3.561], [0.0, 7.553, -3.561], [0.0, 1.259, -2.67], [0.0, 3.777, -2.67], [-2.518, 3.777, -2.67], [-2.518, 6.294, -2.67], [2.518, 3.777, -2.67], [2.518, 6.294, -2.67], [0.0, 6.294, -2.67], [0.0, 8.812, -2.67], [-3.777, 3.777, -1.78], [1.259, 1.259, -1.78], [-1.259, 1.259, -1.78], [-1.259, 3.777, -1.78], [-1.259, 6.294, -1.78], [3.777, 3.777, -1.78], [1.259, 3.777, -1.78], [1.259, 6.294, -1.78], [-3.777, 5.036, -0.89], [1.259, 2.518, -0.89], [-1.259, 2.518, -0.89], [-1.259, 5.036, -0.89], [-1.259, 7.553, -0.89], [3.777, 5.036, -0.89], [1.259, 5.036, -0.89], [1.259, 7.553, -0.89], [-2.518, 2.518, 0.0], [-2.518, 5.036, 0.0], [0.0, 0.0, 0.0], [0.0, 2.518, 0.0], [0.0, 5.036, 0.0], [0.0, 7.553, 0.0], [2.518, 2.518, 0.0], [2.518, 5.036, 0.0], [-2.518, 3.777, 0.89], [-2.518, 6.294, 0.89], [0.0, 1.259, 0.89], [0.0, 3.777, 0.89], [0.0, 6.294, 0.89], [0.0, 8.812, 0.89], [2.518, 3.777, 0.89], [2.518, 6.294, 0.89], [-1.259, 1.259, 1.78], [-1.259, 3.777, 1.78], [-3.777, 3.777, 1.78], [1.259, 1.259, 1.78], [1.259, 3.777, 1.78], [1.259, 6.294, 1.78], [-1.259, 6.294, 1.78], [3.777, 3.777, 1.78], [-1.259, 2.518, 2.67], [-1.259, 5.036, 2.67], [-3.777, 5.036, 2.67], [1.259, 2.518, 2.67], [1.259, 5.036, 2.67], [1.259, 7.553, 2.67], [-1.259, 7.553, 2.67], [3.777, 5.036, 2.67], [0.0, 0.0, 3.561], [0.0, 2.518, 3.561], [-2.518, 2.518, 3.561], [-2.518, 5.036, 3.561], [2.518, 2.518, 3.561], [2.518, 5.036, 3.561], [0.0, 5.036, 3.561], [0.0, 7.553, 3.561], [-2.521, 6.294, 4.45], [-0.003, 8.81, 4.447], [-2.515, 3.775, 4.448], [2.519, 6.296, 4.451], [0.002, 3.774, 4.451], [2.516, 3.775, 4.452], [0.004, 1.259, 4.45], [-0.0, 6.296, 4.451], [1.259, 8.814, 5.331], [-1.251, 1.259, 5.338], [1.26, 6.293, 5.338], [1.26, 1.261, 5.346], [-1.265, 6.293, 5.338], [-1.249, 3.775, 5.34], [3.768, 3.773, 5.34], [1.259, 3.775, 5.348], [-3.776, 5.032, 6.225], [1.259, 7.557, 6.216], [3.774, 5.032, 6.222], [-1.255, 5.032, 6.224], [-1.239, 2.518, 6.235], [-1.277, 7.551, 6.235], [1.262, 5.036, 6.233], [1.26, 2.519, 6.252], [-2.5, 2.52, 7.096], [-0.016, 7.556, 7.096], [-2.506, 5.024, 7.104], [-0.01, 10.061, 7.103], [2.52, 5.041, 7.121], [0.002, 5.038, 7.119], [2.493, 2.518, 7.161], [0.026, 2.517, 7.161], [-2.508, 3.764, 7.986], [-0.005, 8.802, 7.985], [-0.012, 6.315, 7.98], [2.528, 6.317, 7.984], [0.021, 1.23, 8.037], [-2.537, 6.266, 8.035], [0.012, 3.804, 8.056], [2.51, 3.805, 8.055], [-3.775, 6.049, 8.849], [1.26, 8.754, 8.84], [1.258, 6.374, 8.836], [3.782, 3.787, 8.875], [-1.262, 6.3, 8.872], [-1.261, 3.773, 8.876], [3.781, 6.286, 8.876], [1.263, 3.972, 9.021], [-3.778, 4.908, 9.644], [1.26, 7.574, 9.636], [1.26, 5.274, 9.672], [-1.241, 2.505, 9.682], [-1.266, 5.032, 9.694], [-1.276, 7.54, 9.684], [3.784, 5.027, 9.702], [1.273, 3.107, 10.064], [1.179, 3.454, 11.885], [-1.103, 6.075, 12.586], [0.503, 7.928, 12.843], [-2.183, 8.064, 13.594], [1.088, 5.3, 13.394], [2.774, 7.52, 13.53], [-0.302, 9.915, 13.844], [0.155, 2.235, 13.693], [-2.72, 4.961, 13.989], [0.766, 7.243, 15.518], [2.89, 5.234, 15.503], [-1.186, 5.732, 15.733], [1.171, 3.414, 15.712], [-4.442, 5.022, 16.292], [-1.487, 3.078, 15.9], [-1.757, 7.803, 16.98], [0.838, 5.337, 17.486], [1.466, 8.178, 17.634], [3.742, 5.988, 17.632], [-1.978, 5.069, 17.971], [0.576, 2.564, 17.978], [-4.469, 5.085, 19.335], [-1.908, 2.591, 19.52], [-2.442, 7.09, 19.355], [0.028, 4.524, 19.681], [0.228, 7.217, 19.483], [2.721, 4.736, 19.466], [-2.008, 5.066, 21.085], [0.58, 2.49, 21.114], [1.085, 8.544, 21.32], [4.041, 5.604, 21.309], [-1.603, 7.936, 21.512], [0.748, 5.237, 21.994], [-4.056, 5.451, 23.084], [-1.968, 2.544, 22.453], [-1.298, 5.937, 23.264], [1.456, 3.178, 23.3], [0.406, 7.685, 23.478], [3.183, 4.932, 23.458]]}}, {"contact_face": "(10-11)", "contact_strains_percent": [6.1, 4.4], "area_angstrom2": 50.7, "formula": "C144Ge14O16Pt24", "electron_barrier_eV": 2.45, "hole_barrier_eV": 2.84, "interface_energy_J_per_m2": -0.48, "rough_electron_barriers_at_the_semiconductors_upper_and_lower_faces_from_the_field_in_its_middle_eV": [2.92, 1.98], "k_mesh": [4, 4, 1], "largest_force_eV_per_angstrom": 0.224, "relaxation_settled": true, "thickest_mixed_layer_angstrom": 0.0, "contact_atoms": 38, "contact_atoms_over_3.6_angstrom_from_the_semiconductors": 37, "structure_from_the_learned_potential": {"lattice_angstrom": [[-5.035, 5.035, 0.0], [-2.518, -7.553, 0.0], [-0.543, 3.482, 32.827]], "species": ["Ge", "Pt", "Pt", "Pt", "Pt", "Ge", "Pt", "Pt", "Ge", "Ge", "O", "O", "O", "O", "O", "O", "O", "O", "C", "C", "C", "C", "C", "C", "C", "C", "C", "C", "C", "C", "C", "C", "C", "C", "C", "C", "C", "C", "C", "C", "C", "C", "C", "C", "C", "C", "C", "C", "C", "C", "C", "C", "C", "C", "C", "C", "C", "C", "C", "C", "C", "C", "C", "C", "C", "C", "C", "C", "C", "C", "C", "C", "C", "C", "C", "C", "C", "C", "C", "C", "C", "C", "C", "C", "C", "C", "C", "C", "C", "C", "C", "C", "C", "C", "C", "C", "C", "C", "C", "C", "C", "C", "C", "C", "C", "C", "C", "C", "C", "C", "C", "C", "C", "C", "C", "C", "C", "C", "C", "C", "C", "C", "C", "C", "C", "C", "C", "C", "C", "C", "C", "C", "C", "C", "C", "C", "C", "C", "C", "C", "C", "C", "C", "C", "C", "C", "C", "C", "C", "C", "C", "C", "C", "C", "C", "C", "C", "C", "C", "C", "C", "C", "O", "O", "O", "O", "O", "O", "O", "O", "Ge", "Ge", "Pt", "Pt", "Pt", "Pt", "Ge", "Pt", "Pt", "Ge", "Ge", "Pt", "Pt", "Pt", "Pt", "Pt", "Ge", "Pt", "Ge", "Ge", "Pt", "Pt", "Pt", "Pt", "Pt", "Ge", "Pt", "Ge"], "cartesian_positions_angstrom": [[-2.392, 1.076, -14.173], [-0.974, -1.114, -13.87], [-3.381, -2.164, -13.066], [-5.12, -4.398, -12.732], [-5.194, 1.642, -12.362], [-2.578, -4.38, -12.099], [-5.979, -1.255, -12.116], [-1.316, 0.806, -11.86], [-4.685, 4.026, -11.696], [-3.625, -0.137, -11.668], [-1.263, 1.252, -8.803], [-6.28, -3.772, -8.814], [-3.778, -1.251, -8.802], [-3.767, -3.777, -8.805], [-3.77, 1.262, -8.803], [-1.258, -3.776, -8.811], [-6.301, -1.254, -8.805], [-1.26, -1.265, -8.809], [-3.775, -2.522, -7.987], [-3.775, -5.033, -7.987], [-3.778, 0.003, -7.982], [-6.294, -2.515, -7.988], [-3.772, 2.52, -7.989], [-1.26, -0.012, -7.985], [-6.295, 0.006, -7.984], [-1.259, -2.525, -7.986], [-5.032, -5.034, -7.118], [-2.517, -5.037, -7.116], [-5.035, -2.519, -7.119], [-2.518, -2.516, -7.12], [-5.032, 2.517, -7.122], [-2.519, -0.002, -7.116], [-2.516, -7.553, -7.116], [-5.036, -0.001, -7.116], [-5.033, 1.257, -6.227], [-5.033, -3.778, -6.228], [-2.516, 1.259, -6.228], [-2.515, -3.776, -6.23], [-2.517, -6.294, -6.227], [-5.036, 3.774, -6.229], [-2.518, -1.26, -6.229], [-5.033, -1.26, -6.227], [-3.776, 3.776, -5.339], [-3.774, 1.259, -5.339], [-3.773, -3.778, -5.341], [-6.293, -1.258, -5.339], [-1.26, -1.261, -5.34], [-3.775, -1.258, -5.336], [-3.776, -6.296, -5.339], [-1.256, -3.775, -5.338], [-6.294, -2.516, -4.449], [-1.26, -0.001, -4.446], [-6.293, -0.001, -4.448], [-3.777, -2.52, -4.451], [-3.778, -0.0, -4.449], [-1.258, -2.518, -4.446], [-3.775, 2.518, -4.448], [-3.777, -5.036, -4.45], [-2.518, -5.036, -3.561], [-2.518, -2.518, -3.561], [-2.518, 0.0, -3.561], [-5.036, -2.518, -3.561], [-5.036, 0.0, -3.561], [-5.036, 2.518, -3.561], [-2.518, -7.553, -3.561], [-5.036, -5.036, -3.561], [-2.518, -3.777, -2.67], [-2.518, -1.259, -2.67], [-2.518, 1.259, -2.67], [-5.036, -1.259, -2.67], [-5.036, 1.259, -2.67], [-5.036, 3.777, -2.67], [-2.518, -6.294, -2.67], [-5.036, -3.777, -2.67], [-6.294, -1.259, -1.78], [-6.294, 1.259, -1.78], [-1.259, -1.259, -1.78], [-3.777, -3.777, -1.78], [-3.777, -1.259, -1.78], [-3.777, 1.259, -1.78], [-6.294, -3.777, -1.78], [-1.259, 1.259, -1.78], [-6.294, 0.0, -0.89], [-1.259, -2.518, -0.89], [-1.259, 0.0, -0.89], [-3.777, -2.518, -0.89], [-3.777, 0.0, -0.89], [-3.777, 2.518, -0.89], [-6.294, -2.518, -0.89], [-3.777, -5.036, -0.89], [-5.036, -2.518, 0.0], [-5.036, 0.0, 0.0], [-5.036, 2.518, 0.0], [-2.518, -5.036, 0.0], [-2.518, -2.518, 0.0], [-2.518, 0.0, 0.0], [-5.036, -5.036, 0.0], [-2.518, -7.553, 0.0], [-5.036, -1.259, 0.89], [-5.036, 1.259, 0.89], [-5.036, 3.777, 0.89], [-2.518, -3.777, 0.89], [-2.518, -1.259, 0.89], [-2.518, 1.259, 0.89], [-5.036, -3.777, 0.89], [-2.518, -6.294, 0.89], [-3.777, -3.777, 1.78], [-3.777, -1.259, 1.78], [-3.777, 1.259, 1.78], [-6.294, -1.259, 1.78], [-6.294, 1.259, 1.78], [-1.259, -1.259, 1.78], [-1.259, 1.259, 1.78], [-6.294, -3.777, 1.78], [-3.777, -2.518, 2.67], [-3.777, 0.0, 2.67], [-3.777, 2.518, 2.67], [-6.294, 0.0, 2.67], [-1.259, -2.518, 2.67], [-1.259, 0.0, 2.67], [-3.777, -5.036, 2.67], [-6.294, -2.518, 2.67], [-2.518, -5.036, 3.561], [-2.518, -2.518, 3.561], [-2.518, 0.0, 3.561], [-5.036, -2.518, 3.561], [-5.036, 0.0, 3.561], [-5.036, 2.518, 3.561], [-2.518, -7.553, 3.561], [-5.036, -5.036, 3.561], [-5.031, -3.776, 4.445], [-5.042, 1.259, 4.436], [-5.036, 3.779, 4.448], [-2.518, 1.258, 4.437], [-2.523, -3.776, 4.448], [-2.533, -1.261, 4.455], [-2.51, -6.299, 4.453], [-5.031, -1.262, 4.457], [-3.786, 1.267, 5.311], [-6.284, -3.774, 5.33], [-1.27, -1.251, 5.326], [-1.262, -3.763, 5.326], [-1.255, 1.253, 5.319], [-3.779, -3.788, 5.338], [-3.8, -1.268, 5.368], [-6.27, -1.261, 5.36], [-3.774, 2.511, 6.192], [-3.767, -5.062, 6.203], [-1.265, -2.497, 6.21], [-1.264, 0.004, 6.212], [-3.792, -0.002, 6.242], [-6.287, 0.005, 6.252], [-6.283, -2.533, 6.254], [-3.782, -2.552, 6.254], [-5.036, 0.283, 7.004], [-5.033, 2.618, 7.048], [-2.512, 2.439, 7.063], [-2.521, -7.541, 7.075], [-2.518, -2.518, 7.091], [-2.52, -5.034, 7.089], [-2.525, -0.026, 7.085], [-5.029, -2.691, 7.204], [-5.03, 1.319, 7.86], [-2.531, 1.188, 7.876], [-5.031, -4.001, 7.901], [-5.032, 3.799, 7.888], [-2.5, -6.277, 7.895], [-2.52, -3.776, 7.908], [-2.532, -1.265, 7.924], [-5.033, -1.783, 8.214], [-5.01, -2.174, 10.046], [-1.46, 1.143, 10.969], [-2.435, -1.163, 11.002], [-4.601, 4.675, 11.158], [-3.766, -3.949, 11.106], [-3.721, 1.984, 11.482], [-1.361, -3.467, 11.392], [-5.037, -0.439, 11.682], [-2.451, -5.613, 12.894], [-5.693, -3.677, 12.976], [-2.966, -0.656, 13.354], [-0.712, -2.022, 13.258], [-3.41, -3.043, 13.815], [-2.565, 1.647, 14.116], [-5.123, 0.369, 14.379], [-6.161, -2.223, 14.907], [-3.0, -5.654, 15.337], [-1.431, -0.615, 15.609], [-4.707, 2.539, 15.554], [-3.961, -1.885, 15.997], [-2.003, -3.536, 16.216], [-5.032, -4.285, 16.503], [-3.982, 0.364, 17.008], [-6.851, -1.131, 17.478], [-5.047, 3.395, 18.03], [-1.712, 0.176, 17.998], [-3.094, -2.103, 18.436], [-6.108, 1.058, 18.5]]}, "structure_relaxed_in_r2scan": {"lattice_angstrom": [[-5.035, 5.035, 0.0], [-2.518, -7.553, 0.0], [-0.29, 3.547, 33.163]], "species": ["Ge", "Pt", "Pt", "Pt", "Pt", "Ge", "Pt", "Pt", "Ge", "Ge", "O", "O", "O", "O", "O", "O", "O", "O", "C", "C", "C", "C", "C", "C", "C", "C", "C", "C", "C", "C", "C", "C", "C", "C", "C", "C", "C", "C", "C", "C", "C", "C", "C", "C", "C", "C", "C", "C", "C", "C", "C", "C", "C", "C", "C", "C", "C", "C", "C", "C", "C", "C", "C", "C", "C", "C", "C", "C", "C", "C", "C", "C", "C", "C", "C", "C", "C", "C", "C", "C", "C", "C", "C", "C", "C", "C", "C", "C", "C", "C", "C", "C", "C", "C", "C", "C", "C", "C", "C", "C", "C", "C", "C", "C", "C", "C", "C", "C", "C", "C", "C", "C", "C", "C", "C", "C", "C", "C", "C", "C", "C", "C", "C", "C", "C", "C", "C", "C", "C", "C", "C", "C", "C", "C", "C", "C", "C", "C", "C", "C", "C", "C", "C", "C", "C", "C", "C", "C", "C", "C", "C", "C", "C", "C", "C", "C", "C", "C", "C", "C", "C", "C", "O", "O", "O", "O", "O", "O", "O", "O", "Ge", "Ge", "Pt", "Pt", "Pt", "Pt", "Ge", "Pt", "Pt", "Ge", "Ge", "Pt", "Pt", "Pt", "Pt", "Pt", "Ge", "Pt", "Ge", "Ge", "Pt", "Pt", "Pt", "Pt", "Pt", "Ge", "Pt", "Ge"], "cartesian_positions_angstrom": [[-2.517, 0.962, -14.493], [-0.96, -1.04, -14.158], [-3.4, -2.169, -13.429], [-5.097, -4.465, -13.126], [-5.18, 1.677, -12.658], [-2.614, -4.315, -12.29], [-5.932, -1.104, -12.472], [-1.306, 0.797, -12.145], [-4.581, 4.085, -11.999], [-3.608, -0.12, -11.972], [-1.266, 1.261, -8.807], [-6.292, -3.777, -8.808], [-3.78, -1.256, -8.792], [-3.776, -3.777, -8.805], [-3.77, 1.264, -8.801], [-1.259, -3.776, -8.793], [-6.288, -1.262, -8.799], [-1.259, -1.255, -8.8], [-3.777, -2.523, -7.99], [-3.775, -5.035, -7.992], [-3.777, 0.008, -7.989], [-6.294, -2.519, -7.989], [-3.774, 2.522, -7.989], [-1.261, 0.004, -7.991], [-6.292, -0.002, -7.988], [-1.257, -2.515, -7.989], [-5.032, -5.035, -7.122], [-2.517, -5.034, -7.122], [-5.036, -2.517, -7.122], [-2.518, -2.517, -7.123], [-5.033, 2.516, -7.121], [-2.519, 0.001, -7.121], [-2.519, -7.554, -7.122], [-5.034, -0.002, -7.119], [-5.034, 1.258, -6.23], [-5.035, -3.776, -6.23], [-2.516, 1.26, -6.228], [-2.517, -3.776, -6.229], [-2.519, -6.294, -6.231], [-5.035, 3.776, -6.23], [-2.517, -1.259, -6.229], [-5.038, -1.26, -6.227], [-3.777, 3.776, -5.339], [-3.776, 1.258, -5.338], [-3.776, -3.777, -5.338], [-6.297, -1.26, -5.337], [-1.258, -1.259, -5.338], [-3.777, -1.259, -5.339], [-3.776, -6.294, -5.337], [-1.257, -3.776, -5.338], [-6.294, -2.519, -4.449], [-1.259, -0.0, -4.448], [-6.294, 0.0, -4.449], [-3.776, -2.518, -4.449], [-3.777, -0.001, -4.449], [-1.259, -2.518, -4.449], [-3.776, 2.517, -4.449], [-3.776, -5.035, -4.448], [-2.518, -5.036, -3.561], [-2.518, -2.518, -3.561], [-2.518, 0.0, -3.561], [-5.036, -2.518, -3.561], [-5.036, 0.0, -3.561], [-5.036, 2.518, -3.561], [-2.518, -7.553, -3.561], [-5.036, -5.036, -3.561], [-2.518, -3.777, -2.67], [-2.518, -1.259, -2.67], [-2.518, 1.259, -2.67], [-5.036, -1.259, -2.67], [-5.036, 1.259, -2.67], [-5.036, 3.777, -2.67], [-2.518, -6.294, -2.67], [-5.036, -3.777, -2.67], [-6.294, -1.259, -1.78], [-6.294, 1.259, -1.78], [-1.259, -1.259, -1.78], [-3.777, -3.777, -1.78], [-3.777, -1.259, -1.78], [-3.777, 1.259, -1.78], [-6.294, -3.777, -1.78], [-1.259, 1.259, -1.78], [-6.294, 0.0, -0.89], [-1.259, -2.518, -0.89], [-1.259, 0.0, -0.89], [-3.777, -2.518, -0.89], [-3.777, 0.0, -0.89], [-3.777, 2.518, -0.89], [-6.294, -2.518, -0.89], [-3.777, -5.036, -0.89], [-5.036, -2.518, 0.0], [-5.036, 0.0, 0.0], [-5.036, 2.518, 0.0], [-2.518, -5.036, 0.0], [-2.518, -2.518, 0.0], [-2.518, 0.0, 0.0], [-5.036, -5.036, 0.0], [-2.518, -7.553, 0.0], [-5.036, -1.259, 0.89], [-5.036, 1.259, 0.89], [-5.036, 3.777, 0.89], [-2.518, -3.777, 0.89], [-2.518, -1.259, 0.89], [-2.518, 1.259, 0.89], [-5.036, -3.777, 0.89], [-2.518, -6.294, 0.89], [-3.777, -3.777, 1.78], [-3.777, -1.259, 1.78], [-3.777, 1.259, 1.78], [-6.294, -1.259, 1.78], [-6.294, 1.259, 1.78], [-1.259, -1.259, 1.78], [-1.259, 1.259, 1.78], [-6.294, -3.777, 1.78], [-3.777, -2.518, 2.67], [-3.777, 0.0, 2.67], [-3.777, 2.518, 2.67], [-6.294, 0.0, 2.67], [-1.259, -2.518, 2.67], [-1.259, 0.0, 2.67], [-3.777, -5.036, 2.67], [-6.294, -2.518, 2.67], [-2.518, -5.036, 3.561], [-2.518, -2.518, 3.561], [-2.518, 0.0, 3.561], [-5.036, -2.518, 3.561], [-5.036, 0.0, 3.561], [-5.036, 2.518, 3.561], [-2.518, -7.553, 3.561], [-5.036, -5.036, 3.561], [-5.031, -3.775, 4.448], [-5.039, 1.258, 4.438], [-5.032, 3.776, 4.448], [-2.517, 1.261, 4.436], [-2.524, -3.773, 4.444], [-2.531, -1.259, 4.46], [-2.506, -6.299, 4.459], [-5.034, -1.262, 4.463], [-3.78, 1.262, 5.312], [-6.283, -3.774, 5.336], [-1.265, -1.251, 5.328], [-1.268, -3.762, 5.324], [-1.253, 1.249, 5.322], [-3.779, -3.785, 5.345], [-3.807, -1.264, 5.378], [-6.265, -1.256, 5.377], [-3.778, 2.509, 6.196], [-3.77, -5.067, 6.211], [-1.266, -2.496, 6.215], [-1.263, -0.002, 6.218], [-3.801, 0.02, 6.249], [-6.274, 0.035, 6.258], [-6.28, -2.538, 6.271], [-3.792, -2.552, 6.275], [-5.034, 0.257, 7.072], [-5.035, 2.594, 7.075], [-2.518, 2.423, 7.073], [-2.52, -7.54, 7.089], [-2.522, -2.526, 7.095], [-2.514, -5.034, 7.093], [-2.526, -0.012, 7.091], [-5.038, -2.714, 7.249], [-5.032, 1.401, 7.875], [-2.519, 1.19, 7.891], [-5.041, -4.028, 7.906], [-5.042, 3.825, 7.887], [-2.498, -6.272, 7.895], [-2.519, -3.777, 7.91], [-2.543, -1.268, 7.9], [-5.044, -1.866, 8.289], [-4.966, -2.242, 10.107], [-1.568, 1.004, 11.197], [-2.465, -1.382, 11.096], [-4.594, 4.619, 11.152], [-3.869, -4.046, 11.221], [-3.82, 1.939, 11.556], [-1.449, -3.674, 11.358], [-5.02, -0.504, 11.741], [-2.425, -5.682, 12.976], [-5.81, -3.746, 13.034], [-3.028, -0.858, 13.44], [-0.846, -2.209, 13.276], [-3.539, -3.24, 13.993], [-2.494, 1.462, 14.057], [-5.074, 0.234, 14.514], [-6.197, -2.367, 15.004], [-2.974, -5.691, 15.399], [-1.399, -0.685, 15.645], [-4.738, 2.458, 15.528], [-4.005, -1.985, 16.122], [-1.958, -3.547, 16.322], [-5.089, -4.593, 16.54], [-3.791, 0.276, 17.05], [-6.672, -1.145, 17.476], [-4.969, 3.503, 18.033], [-1.601, 0.275, 18.11], [-2.986, -2.125, 18.529], [-5.936, 1.081, 18.568]]}}], "notes_on_the_results": {"notes": ["the search could add or remove atoms at the chemical potentials given, as if from a reservoir, and the interface energy includes what that gained; had the two crystals been their only source, with pure elements left over, the same cells would give −0.35 J/m², or less if those elements reacted in turn"]}, "run_times": ["structure search with the learned potential PET-MAD, 2 runs (198 to 217 atoms): 976 to 1,712 s each on 16 vCPUs (AMD EPYC, Intel Xeon).", "r²SCAN relaxation in our DFT code, 2 runs (198 to 217 atoms): 220 to 556 s each on 16 vCPUs (AMD EPYC, Intel Xeon).", "r²SCAN single point in our DFT code, 2 runs (198 to 217 atoms): 402 to 639 s each on 16 vCPUs (AMD EPYC)."]}